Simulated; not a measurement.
{"material": "amorphous Ge₂₈Si₁₇Te₂₉Se₂₆", "nominal_atomic_percent": {"Ge": 28.0, "Se": 26.0, "Si": 17.0, "Te": 29.0}, "how_its_cells_were_made": "A learned potential (a NEP) cooled 6 melts of about 100 atoms (starting temperature 1200 K) at 0.7 K/ps, under 0.3 GPa, and another, PET-MAD, annealed them. VASP, in r²SCAN+rVV10 without spin, then relaxed each glass's atoms and volume at 0 K. The melts were cooled under a load, which was chosen to bring six trial glasses near their measured densities. So fast a quench leaves more disorder than a real glass has, and the composition may really crystallise or unmix.", "cells": 6, "density": {"method": "The volume that VASP's r²SCAN+rVV10 gave after the learned potential's quench.", "known_error": "It was about 4% under the measured density in 32 chalcogenide glasses and films.", "g_per_cm3": 4.53}, "thermal_conductivity": {"method": "Calculated by the harmonic theory of Allen and Feldman, in r²SCAN+rVV10 without spin, by our plane-wave PAW DFT code. That relaxed each cell's atoms again at its volume, to 0.003 eV/Å, and found its force constants by perturbation theory, at 300 eV and Γ. They were interpolated to 4×4×4 wavevectors, with the long-ranged forces of the Born charges. Those forces are left out in cells 2, 4 and 5, where the filled and empty levels at that k-point, which may be a defect's, lie within 0.5 eV, and the levels there are smeared by 0.05 eV. A mode's diffusivity sums its couplings to the others by the heat flux, and we gave that sum's delta function a Gaussian's standard deviation of 0.4 to 0.42 meV, which is four spacings of the lower half of the modes. The modes have Bose–Einstein statistics, and the structure is frozen at every temperature. Anharmonicity, the long free paths of sound waves, any electrons' heat and a film's interfaces are left out.", "known_error": "It usually reads low, and it failed its check on changes. For about 35 chalcogenide glasses and films at room temperature, it gave a median of about 0.75 of the measured value, and 0.6 to 1.15 for eight in ten. Most bulk selenides read about 0.7, as did Ge₂Sb₂Te₅, the best-measured film, while one laboratory's films and two Te-rich glasses mostly read high. It followed the changes among bulk Ge–Ga–Se glasses, but among like tellurides it did worse than assuming none. Other temperatures are unchecked, and many such glasses soften or crystallise below 600 K.", "numerical_tests": "In tests on about ten chalcogenide cells, another k-point moved the value at 300 K by up to 4%, and the recommended 500 eV by about 1% at most. Leaving out the Born charges' forces lowered it by 2 to 6%. VASP's force constants, with our own sum, gave 7% more in one cell. Twice the atoms moved GeSe₂'s by −1 ± 3%.", "at_300_k_w_per_m_k": 0.145, "its_standard_error_over_the_cells": 0.003, "by_cell_at_300_k_w_per_m_k": {"1": 0.15, "2": 0.157, "3": 0.141, "4": 0.144, "5": 0.134, "6": 0.145}, "thermal_diffusivity_at_300_k_mm2_per_s": 0.114, "by_temperature_w_per_m_k": {"100 K": 0.133, "150 K": 0.14, "200 K": 0.143, "250 K": 0.144, "300 K": 0.145, "400 K": 0.146, "500 K": 0.147, "600 K": 0.147}}, "minimum_thermal_conductivity": {"method": "Cahill and Pohl's formula, for comparison, with the speeds of sound from Voigt's averages of VASP's r²SCAN+rVV10 elastic constants. For those a learned potential proposed how the ions follow a strain.", "known_error": "It reads high. For about 35 chalcogenides, the value at 300 K was a median 1.3 times the measured one, and 1.1 to 2.1 for eight in ten. Such cells' Young's moduli average about 14% under the measured ones, so the speeds are probably a little low.", "longitudinal_and_transverse_speeds_km_per_s": [2.58, 1.42], "at_300_k_w_per_m_k": 0.3, "at_high_temperature_w_per_m_k": 0.31}, "thermodynamics": {"method": "Our harmonic sums over the same r²SCAN+rVV10 modes of our DFT code, at constant volume.", "known_error": "They weren't checked against measurements. They leave out anharmonicity, expansion, the glass transition and the configurational entropy.", "heat_capacity_j_per_g_k": {"100 K": 0.202, "150 K": 0.24, "200 K": 0.261, "250 K": 0.273, "300 K": 0.281, "400 K": 0.29, "500 K": 0.294, "600 K": 0.296}, "vibrational_entropy_at_300_k_j_per_k_and_mole_of_atoms": 39.8, "zero_point_energy_mev_per_atom": 30.0}, "vibrations": {"method": "Our sums over the same harmonic r²SCAN+rVV10 modes and Allen–Feldman diffusivities of our DFT code, with the cells pooled. A participation ratio is 1 where all atoms share a mode's energy equally.", "known_error": "They weren't checked against measurements. In four cells of various glasses, VASP's wavenumbers agreed within about 5 cm⁻¹ (root mean square). So small a cell describes the lowest band poorly, and overstates a localised mode's participation ratio.", "columns": ["per cent of the modes", "their mean diffusivity in mm²/s", "per cent of the conductivity at 300 K", "their mean participation ratio at Γ", "per cent of the infrared intensity at Γ, by the Born charges of cells 1, 3 and 6"], "by_wavenumber_per_cm": {"0 to 50": [15.2, 0.312, 44.5, 0.36, 1.8], "50 to 100": [26.6, 0.159, 39.4, 0.41, 6.5], "100 to 150": [15.6, 0.068, 9.7, 0.28, 9.4], "150 to 200": [13.3, 0.032, 3.7, 0.16, 14.0], "200 to 250": [9.8, 0.015, 1.3, 0.09, 8.7], "250 to 300": [3.9, 0.007, 0.2, 0.06, 4.8], "300 to 350": [3.4, 0.009, 0.2, 0.04, 10.8], "350 to 400": [5.5, 0.013, 0.5, 0.05, 23.6], "400 to 450": [4.3, 0.012, 0.4, 0.05, 16.4], "450 to 500": [2.1, 0.004, 0.1, 0.04, 3.5], "500 to 550": [0.3, 0.001, 0.0, 0.03, 0.3]}}, "dielectric_response": {"method": "Perturbation theory in r²SCAN+rVV10 by our DFT code, on one shifted k-point, with the ions' part from the harmonic modes at Γ. One soft mode can dominate that part in a cell, so these are medians over cells 1, 3 and 6.", "known_error": "These weren't checked against measurements, and defect levels in a quenched cell's gap can inflate them. In 99 chalcogenide cells the electronic constant was a median 6% above that of a method in VASP, and the static one 9%. In cells 1, 3 and 6, the program warned that the k-points may be too few for this response.", "electronic_dielectric_constant": 10.4, "static_dielectric_constant": 16.6, "mean_born_charges_e": {"Ge": 1.7, "Se": -1.69, "Si": 2.02, "Te": -1.32}}, "run_times": ["r²SCAN+rVV10 relaxation, perturbation theory with a field and Allen–Feldman sums in our DFT code, 3 runs (100 atoms): 960 to 985 s each on 16 vCPUs (AMD EPYC).", "r²SCAN+rVV10 relaxation, perturbation theory and Allen–Feldman sums in our DFT code, 3 runs (100 atoms): 778 to 984 s each on 16 vCPUs (AMD EPYC)."]}